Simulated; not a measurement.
{"formula": "Na3PaO4", "space_group": "Fmmm", "property": "refractive index and optical absorption", "method": {"name": "r²SCAN with spin–orbit coupling, by independent particles, with the shift that would give HSE06's gap without the coupling, and without excitons, local fields or phonons", "program": "dft", "known_error": "In our tests it missed 15 measured gaps of compounds of Tl, Pb or Bi by 0.4 eV on average, mostly too low, and eight refractive indices were 4% too high."}, "notes": ["Each transition is smeared by 0.1 eV, which limits how well an onset is placed.", "r²SCAN misplaces the f levels of Pa, so the transitions from or to them are unreliable.", "The remaining notes are on the crystal's structure and ground state.", "Few compounds of Pa have been made, so a missing competing phase is likelier than usual.", "Where empty 5f levels set the gap, that in r²SCAN can be far narrower than a hybrid functional's, and we haven't tested it against measurement.", "With spin–orbit coupling a gap in r²SCAN is usually too narrow, so it needn't be nearer the real one than the gap without."], "structure": {"cell": {"a": 6.709, "b": 9.566, "c": 13.48}, "sites": [["Na", "8e", 0.25, 0.25, 0], ["Na", "8f", 0.25, 0.25, 0.25], ["Na", "8i", 0, 0, 0.1151], ["Pa", "8i", 0, 0, 0.3674], ["O", "8d", 0.25, 0, 0.25], ["O", "8g", 0.2831, 0, 0], ["O", "16m", 0, 0.2128, 0.3726]], "relaxed_in": "r²SCAN", "starting_structure": "a guess, made by putting other elements into another crystal's structure, and relaxing or resizing it with learned potentials"}, "values": {"refractive_index_at_long_wavelengths": 1.77, "electronic_permittivity": 3.14, "refractive_index_at_589_nm": 1.8, "refractive_index_at_589_nm_by_polarisation": {"along a": 1.75, "along b": 1.86, "along c": 1.79}, "birefringence_at_long_wavelengths": 0.107, "birefringence_at_589_nm": 0.111, "abbe_number": 44, "onset_of_direct_absorption_at_1_per_μm_eV": 5.19, "onset_above_band_gap_eV": 0.37, "onset_of_direct_absorption_at_10_per_μm_eV": 6.22, "direct_absorption_at_589_nm_per_μm": 0, "efficiency_of_an_ideal_solar_cell_0.5_μm_thick_by_direct_absorption_percent": 0.0}, "ground_state": {"method": "r²SCAN", "program": "dft", "energy_above_hull_meV_per_atom": 0, "magnetic_order": "none"}, "notes_on_the_results": {"notes": ["Every transition is moved up by 1.67 eV, which without the coupling would make the least direct gap 5.12 eV, as in HSE06. The coupling narrows r²SCAN's least direct gap by 0.22 eV, to 3.22 eV, which the shift makes 4.90 eV. It narrows r²SCAN's band gap by 0.20 eV, and the same change turns the 5.03 eV in HSE06 into 4.83 eV.", "Some polarisation reaches 1 per μm at 5.02 eV, and at 5.26 eV all of them do, a spread of 0.24 eV. By axis, it is first reached at 5.02 eV along a, 5.26 eV along b and 5.25 eV along c.", "Up to 12 eV, the mean ε₂, smoothed by 0.1 eV, has a peak of 5.5 at 9.7 eV.", "Without the coupling, by the same functional and shift, absorption would reach 1 per μm at 5.45 eV, which is 0.42 eV above its band gap of 5.03 eV; the spread between polarisations would be 0.20 eV; the index at 589 nm would be 1.80; the Abbe number would be 43.4; a film's efficiency would be 0.0%."]}, "run_times": {"this_property": ["r²SCAN single point (16 atoms, 45 k-points): 6 s on 4 vCPUs (AMD EPYC).", "HSE06 single point with band energies (16 atoms, 32 k-points, bands at 1 k-point): 41 s on 16 vCPUs (Intel Xeon).", "r²SCAN+SOC single point with band energies (16 atoms, 45 k-points, with a search for the band edges over many further k-points): 13 s on 16 vCPUs (Intel Xeon).", "r²SCAN+SOC single point with independent-particle optics (16 atoms, 135 k-points, 3,645-point k-mesh for the optics, 144 empty bands): 37 min on 32 vCPUs (Intel Xeon).", "r²SCAN single point with independent-particle optics (16 atoms, 135 k-points, 3,645-point k-mesh for the optics, 136 bands): 1.7 min on 16 vCPUs (Intel Xeon).", "r²SCAN single point with independent-particle optics (16 atoms, 105 k-points, 136 bands, k·p interpolation between the k-points): 87 s on 4 vCPUs (Intel Xeon).", "Together these used 20 vCPU-hours."]}}